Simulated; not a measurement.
{"formula": "Ca3HfZr2N6", "space_group": "C2/m", "property": "point defect", "of": {"defect": "Li on Ca's site", "site": ["Ca", "2a", 0, 0, 0]}, "method": {"name": "r²SCAN supercell at one k-point, searched from several starting structures in PBEsol, corrected for its size, and set against HSE06's band edges", "program": "VASP 6.6.1, with our DFT code for the band edges and the permittivity, and pydefect 0.10.1 for the correction", "known_error": "Twenty-four acceptors' levels were 0.26 eV from measured ones on average, and mostly too deep; formation energies were 0.5 eV off for Schottky and Frenkel pairs, nearly all in halides, and a like calculation of neutral oxygen vacancies was 0.8 eV off."}, "notes": ["Charges from +1 to −1 were calculated, in a supercell of 72 atoms whose images lie 9.9 Å apart. There, at one mean-value k-point, away from Γ, VASP relaxed eleven defect structures with PBEsol, and then, with r²SCAN, the best at each charge that the defect held. A relaxation stops, often at its first step in the second functional, once it is predicted to gain under 4 meV more in the first or 8 meV in the second, and that gain is counted. One that runs out of steps may have up to 50 meV left. The size correction (after Kumagai and Oba) uses a static permittivity of 29 to 93 by axis. Of two sites it is on the one that is lowest at a charge of −1, by 0.02 eV in PBEsol. Its other charges were started only there, and on another site its levels may differ.", "N₂ is taken as no richer than at 1000 K and 1 bar, and all else is at 0 K.", "Only the nearest neighbours are listed, so longer bonds may be left out."], "caution": "Some of these results are doubtful; see the notes after them.", "structure": {"cell": {"a": 14.691, "b": 3.3, "c": 6.767, "beta": 105.31}, "sites": [["Ca", "2a", 0, 0, 0], ["Ca", "4i", 0.3335, 0, 0.6664], ["Hf", "2c", 0, 0, 0.5], ["Zr", "4i", 0.3337, 0, 0.1672], ["N", "4i", 0.1578, 0, 0.6016], ["N", "4i", 0.1744, 0, 0.0638], ["N", "4i", 0.4927, 0, 0.2718]], "relaxed_in": "r²SCAN", "starting_structure": "a calculated one from the Alexandria database"}, "values": {"host_band_gap_eV": 1.41, "stable_charges": [0, -1], "transition_levels": [{"charges": "0/-1", "above_valence_band_eV": 0.0, "below_conduction_band_eV": 1.41, "kind": "shallow acceptor"}], "formation_energy_with_fermi_level_at_valence_band_top_eV": {"0": 1.76, "-1": 1.76}, "formation_energy_with_fermi_level_in_mid_gap_eV": 1.06, "growth_for_these_energies": {"favours_the_defect": "most", "chemical_potentials_from_elements_at_0_K_eV": {"Li": -0.62, "Ca": -1.73}, "in_equilibrium_with": ["N₂ gas at 1000 K and 1 bar", "solid CaHfN₂ from the Materials Project", "solid LiHf₂N₃ (structure by analogy)", "solid Li₂HfN₂ from the Materials Project"]}}, "ground_state": {"method": "r²SCAN", "program": "our DFT code", "energy_above_hull_meV_per_atom": 1, "magnetic_order": "none"}, "notes_on_the_results": {"notes": ["Aligned by the mean electrostatic potential, HSE06's valence-band top lies 0.45 eV below r²SCAN's, and its conduction-band bottom 0.12 eV above r²SCAN's, whose gap is 0.85 eV with the supercell's settings. These values leave out spin–orbit coupling, which narrows the ground state's gap by 0.02 eV. Unless it is said below, a deep level stays put while those edges move, so its depth changes by that edge's shift.", "The level (0/−1) is shallow: no deeper state of its hole was found by a search that began in PBEsol, and a hydrogen-like model with a calculated band mass of 0.53 free-electron masses binds it by under 0.01 eV.", "At a charge of −1, it has 6 N at 2.49 to 2.56 Å, where Ca had 6 N at 2.49 Å.", "With the Fermi level at the valence-band top, the formation energy is 3.16 eV at a charge of +1. By these runs that charge is never stable, and in a larger cell the defect may not keep it.", "The remaining notes are on the crystal's structure and ground state.", "At its size, the gap in r²SCAN is typically 20 to 40% too narrow, by our tests, and can be under half the real one."]}, "run_times": {"this_property": ["Our DFT code, r²SCAN single point (12 atoms, 64 k-points): 11 s on 4 vCPUs (AMD EPYC).", "Our DFT code, HSE06 single point with band energies (12 atoms, 96 k-points, bands at 2 k-points): 52 min on 16 vCPUs (AMD EPYC).", "Our DFT code, r²SCAN single point with band energies (12 atoms, 135 k-points, bands at 4 k-points): 20 s on 4 vCPUs (Intel Xeon).", "Our DFT code, r²SCAN DFPT Γ-point phonons, permittivity and Born charges with their ground state (12 atoms, 160 k-points, further k-points of its own for the field's response): 89 s on 16 vCPUs (AMD EPYC).", "pydefect, finite-size charge corrections, 11 runs: 2 to 3 s each on 4 vCPUs, summing to 25 s.", "Its runs, timed or not, include those on the perfect crystal, and any on an element, but not those behind its hull of competing phases."]}}